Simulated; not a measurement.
{"material": "amorphous Al₇₄Y₁₅Ti₁₁ oxide", "nominal_atomic_percent": {"Al": 28.96, "O": 60.86, "Ti": 4.31, "Y": 5.87}, "how_its_cells_were_made": "The learned potential PET-MAD-S 1.6 cooled 6 melts of about 98 atoms (starting temperature 2900 to 3400 K) at 63 to 75 K/ps, with its pressure corrected to DFT's, to 45% of their starting temperature, and then to 300 K in a few ps. VASP, in r²SCAN+rVV10 without spin, then relaxed each glass's atoms and volume at 0 K. Springs kept the hot anions from pairing. So fast a quench leaves more disorder than a real glass has, and the composition may really crystallise or unmix.", "cell": "Number 1 of 6. One cell's values scatter about the glass's.", "atoms_in_the_cell": {"Al": 28, "O": 59, "Ti": 4, "Y": 6}, "structure": {"method": "A learned potential's quench, last relaxed in r²SCAN+rVV10 by our DFT code.", "cubic_cell_side_angstrom": 10.334, "positions_angstrom": {"Al": [[9.86, 6.37, 6.33], [9.56, 1.06, 5.44], [9.49, 3.58, 5.84], [4.84, 9.84, 10.28], [0.96, 7.01, 1.44], [1.87, 10.08, 0.67], [6.58, 8.44, 4.25], [4.79, 5.64, 3.93], [7.59, 9.43, 9.19], [4.8, 4.51, 6.46], [8.95, 7.01, 9.32], [3.72, 7.45, 6.63], [5.89, 8.77, 7.24], [9.57, 9.64, 0.64], [9.59, 4.56, 0.91], [2.05, 1.11, 3.7], [6.96, 1.58, 7.15], [5.53, 2.97, 9.04], [5.85, 6.02, 8.88], [1.6, 6.54, 8.64], [3.68, 7.0, 0.81], [8.56, 9.13, 6.54], [7.44, 2.04, 0.25], [5.0, 3.7, 1.6], [2.04, 4.19, 2.49], [6.14, 0.97, 2.42], [3.15, 1.48, 8.72], [2.07, 4.4, 6.52]], "O": [[5.28, 2.46, 2.84], [3.52, 3.23, 6.26], [8.33, 8.36, 0.25], [5.51, 4.45, 8.06], [9.83, 8.03, 5.71], [9.82, 6.25, 0.44], [2.73, 7.21, 2.32], [5.86, 9.07, 9.1], [4.31, 8.63, 1.08], [2.15, 6.45, 10.33], [5.71, 5.08, 2.51], [5.9, 9.87, 3.39], [9.03, 3.01, 0.17], [8.51, 8.3, 8.15], [1.05, 5.7, 5.61], [4.91, 1.5, 8.0], [2.62, 0.87, 7.17], [0.67, 3.27, 6.6], [3.54, 5.71, 6.27], [2.59, 7.93, 4.97], [5.08, 6.22, 0.12], [7.68, 1.82, 2.13], [8.43, 0.45, 9.98], [4.4, 9.15, 6.39], [7.17, 2.29, 8.76], [10.23, 6.43, 8.12], [9.44, 10.05, 2.35], [3.19, 0.11, 9.87], [3.84, 2.91, 9.62], [2.13, 4.88, 8.31], [2.32, 7.81, 7.71], [9.99, 0.09, 7.04], [1.6, 2.4, 9.09], [5.25, 7.09, 7.61], [7.23, 10.2, 7.42], [0.46, 7.78, 3.17], [3.08, 5.09, 3.78], [2.36, 0.09, 2.3], [8.38, 4.71, 2.18], [6.15, 3.39, 0.34], [3.34, 4.19, 1.3], [7.49, 6.04, 9.5], [8.62, 2.19, 6.65], [7.02, 8.26, 5.92], [0.8, 8.63, 0.56], [9.25, 2.59, 4.33], [0.44, 0.72, 0.32], [3.42, 0.63, 4.63], [8.5, 10.08, 4.91], [7.92, 7.83, 3.23], [5.77, 4.72, 5.06], [8.75, 5.12, 5.84], [1.55, 2.66, 3.19], [5.21, 7.34, 3.92], [0.87, 5.52, 2.62], [0.91, 3.8, 0.92], [5.89, 0.7, 0.68], [5.95, 1.93, 5.74], [0.69, 0.42, 4.59]], "Ti": [[9.4, 8.83, 3.72], [4.17, 1.45, 6.13], [1.75, 6.51, 4.05], [2.29, 3.88, 9.92]], "Y": [[7.17, 3.58, 3.73], [3.8, 9.0, 3.33], [1.6, 9.51, 6.35], [9.93, 1.93, 2.14], [9.88, 1.81, 8.66], [7.19, 6.45, 1.41]]}}, "density": {"method": "The volume that VASP's r²SCAN+rVV10 gave after the learned potential's quench.", "known_error": "It was 4% from the measured density (root mean square) in 45 oxide glasses and dense films.", "g_per_cm3": 3.65}, "thermal_conductivity": {"method": "Calculated by the harmonic theory of Allen and Feldman, in r²SCAN+rVV10 without spin, by our plane-wave PAW DFT code. That relaxed the cell's atoms again at its volume, to 0.003 eV/Å, and found its force constants by perturbation theory, at 500 eV and Γ. They were interpolated to 4×4×4 wavevectors, with the long-ranged forces of the Born charges. A mode's diffusivity sums its couplings to the others by the heat flux, and we gave that sum's delta function a Gaussian's standard deviation of 1.5 meV, which is four spacings of the lower half of the modes. The modes have Bose–Einstein statistics, and the structure is frozen at every temperature. Anharmonicity, the long free paths of sound waves, any electrons' heat and a film's interfaces are left out.", "known_error": "It usually reads low, and it failed its check on films. For about 55 bulk oxide glasses at room temperature, it gave a median 0.8 of the measured value, and 0.65 to 1.1 for eight in ten. About a quarter of those were measured as diffusivities, which we multiplied by our own heat capacities. For 19 oxide and nitride films the median was 0.8 too, but that range was 0.5 to 1.6, and it predicted the changes between one laboratory's films no better than assuming none. In–Zn and In–Ga–Zn oxides read 0.45 to 0.75, and no oxide of Hf or Zr could be checked. Other temperatures are nearly unchecked, and the cold values can be much lower still, as Si₃N₄'s was at 100 K.", "at_300_k_w_per_m_k": 1.24, "along_x_y_and_z_at_300_k_w_per_m_k": [1.34, 1.2, 1.19], "by_temperature_w_per_m_k": {"100 K": 0.491, "150 K": 0.763, "200 K": 0.973, "250 K": 1.13, "300 K": 1.24, "400 K": 1.39, "500 K": 1.48, "600 K": 1.53}}, "dielectric_response": {"method": "Perturbation theory in r²SCAN+rVV10 by our DFT code, on a shifted 2×2×2 mesh, with the ions' part from the harmonic modes at Γ. One soft mode can dominate that part in a cell.", "known_error": "These weren't themselves checked against measurements. In 356 oxide cells both constants were a median 2% above those of a method in VASP, whose static constant erred by about 25% against measured oxides. That one was 1.6 to 1.8 times too high for five of nine films with much La or Zr, and only 0.4 to 0.6 of the four highest measured constants, those of Nb₂O₅, SrTa₂O₆, LaLuO₃ and a bismuth borate.", "electronic_dielectric_constant": 3.28, "static_dielectric_constant": 12.4, "mean_born_charges_e": {"Al": 2.8, "O": -2.01, "Ti": 4.43, "Y": 3.79}}, "run_times": ["r²SCAN+rVV10 relaxation, perturbation theory with a field and Allen–Feldman sums in our DFT code (97 atoms): 377 s on 16 vCPUs (AMD EPYC)."]}